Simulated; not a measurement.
{"formula": "Fe3(SO4)4·14H2O", "space_group": "P-1", "property": "relaxed structure and formation energy", "method": {"name": "r²SCAN+U+rVV10 (U = 2.5 eV on Fe)", "program": "dft", "known_error": "On molecular and organic crystals with hydrogen in our tests, none with a Hubbard U, it put 14 formation energies 0.1 eV per atom below their measured enthalpies, and made volumes 5% too small, on average. Its competing phases and elements may have used any of our builds. Put on one zero, their energies agreed within 0.13 meV per atom in nine of ten, but about one magnetic run in fifty ended in another state."}, "notes": ["The hull is built from a list of measured and predicted phases of these elements, in the same method. Most of those were relaxed by a learned potential and then loosely by DFT, which in a few left the potential's cell as it was.", "The energies of the metals with a U, and of O₂, F₂ and Cl₂, each have a shift that is fitted to measured formation enthalpies.", "The formation energy leaves out zero-point energy, which matters with so much hydrogen.", "A label such as Fe1 counts that element's sites, in the structure's order.", "The formation energy is relative to Fe's fitted energy, H₂ molecules, orthorhombic S₈ and O₂'s fitted energy.", "Our list of phases has no other structure of this formula, so none was compared.", "In our tests on oxides, the gap in r²SCAN with a U missed measured ones by 0.5 eV on average, and was about as often too wide as too narrow.", "r²SCAN+U+rVV10 can choose the wrong magnetic order, or give one to a crystal that really has none."], "caution": "Some of these results are doubtful; see the notes after them.", "values": {"formation_energy_eV_per_atom": -1.279, "energy_above_hull_meV_per_atom": 2, "band_gap_eV": 0.11, "gap_is_direct": true, "least_direct_gap_eV": 0.11, "density_g_per_cm3": 2.28, "volume_Å3_per_atom": 9.0, "magnetic_order": "ferromagnetic", "kind_of_order_is_decided_in_this_method": false, "net_moment_μB_per_formula_unit": 14.0, "dimensions_of_bonding": 0, "is_polar": false, "nearest_neighbours_Å": {"H–O": 0.97, "S–O": 1.46, "Fe–O": 1.96}, "neighbours": {"Fe1": "6 O (2 at 2.09, 2 at 2.10 and 2 at 2.12 Å) [FeO₆ octahedron]", "Fe2": "6 O at 1.96 to 2.06 Å [FeO₆ octahedron, angles 84 to 96°]", "H1, H4, H7, H8 and H12": "1 O at 0.97 to 0.98 Å, facing 1 O at 1.76 to 1.95 Å (O–H···O 149 to 167°)", "H2, H3, H5, H6, H9, H10, H11 and H14": "1 O at 0.98 to 1.00 Å, facing 1 O at 1.61 to 1.75 Å (O–H···O 166 to 178°)", "H13": "1 O at 0.97 Å, facing 1 O at 2.01 Å (O–H···O 168°)", "S1 and S2": "4 O at 1.46 to 1.51 Å", "O1, O2, O6, O7, O11 and O15": "1 S at 1.46 to 1.49 Å", "O3, O4, O5, O9, O10, O12 and O13": "2 H at 0.97 to 1.00 Å (105 to 110° apart) and 1 Fe at 2.00 to 2.12 Å", "O8 and O14": "1 S at 1.50 to 1.51 Å and 1 Fe at 1.96 to 1.97 Å (S–O–Fe 137 to 139°)"}, "lowest_mixture_of_other_formulas": [{"formula": "Fe2(SO4)3·11H2O", "space_group": "P-1", "share_of_atoms": 0.769, "formation_energy_eV_per_atom": -1.269}, {"formula": "FeSO4·7H2O", "space_group": "P2_1/c", "share_of_atoms": 0.139, "formation_energy_eV_per_atom": -1.216}, {"formula": "FeSO4·H2O", "space_group": "C2/c", "share_of_atoms": 0.092, "formation_energy_eV_per_atom": -1.474}], "energy_above_that_mixture_meV_per_atom": 2}, "measured": ["Measured at an unlisted temperature: a = 6.341 Å, b = 6.463 Å, c = 15.309 Å, α = 85.73°, β = 89.47° and γ = 78.92° (Fanfani et al., American Mineralogist 55, 78, 1970; COD 9000190). The relaxed volume is 4.7% smaller. In the measured cell, the relaxed fractional coordinates put every atom but H within 0.22 Å of its measured place, and every H within 0.39 Å. A measured place of H is often rough, above all where it was found with X-rays, which hardly see H and put it too near the atom that it is bonded to.", "Measured: density 2.1 g/cm³ (roemerite).", "Measured: density 2.173 g/cm³ (roemerite, calculated from X-ray cell).", "Measured: density 2.18 g/cm³ (roemerite, single crystal, directly measured density).", "Measured: volume 9.45 Å³/atom (diffraction)."], "structure": {"cell": {"a": 6.376, "b": 6.274, "c": 14.911, "alpha": 86.6, "beta": 91.9, "gamma": 79.69}, "sites": [["Fe", "1a", 0, 0, 0], ["Fe", "2i", 0.3974, 0.3501, 0.3175], ["H", "2i", 0.0033, 0.7489, 0.1643], ["H", "2i", 0.022, 0.3836, 0.2363], ["H", "2i", 0.0881, 0.141, 0.2773], ["H", "2i", 0.1656, 0.2567, 0.1165], ["H", "2i", 0.1959, 0.3422, 0.0158], ["H", "2i", 0.2306, 0.8123, 0.1473], ["H", "2i", 0.1902, 0.3124, 0.4763], ["H", "2i", 0.2479, 0.4996, 0.6213], ["H", "2i", 0.2848, 0.0822, 0.4435], ["H", "2i", 0.2966, 0.9904, 0.6766], ["H", "2i", 0.3047, 0.6825, 0.5521], ["H", "2i", 0.3454, 0.7301, 0.9463], ["H", "2i", 0.3927, 0.9644, 0.9185], ["H", "2i", 0.4773, 0.0468, 0.7413], ["S", "2i", 0.0921, 0.7732, 0.3853], ["S", "2i", 0.3719, 0.3986, 0.8368], ["O", "2i", 0.0251, 0.0305, 0.6658], ["O", "2i", 0.0551, 0.3606, 0.5782], ["O", "2i", 0.0857, 0.8209, 0.1222], ["O", "2i", 0.1123, 0.2619, 0.0546], ["O", "2i", 0.1464, 0.2619, 0.2465], ["O", "2i", 0.1742, 0.4107, 0.7806], ["O", "2i", 0.2277, 0.8345, 0.4581], ["O", "2i", 0.2337, 0.6466, 0.3208], ["O", "2i", 0.2934, 0.2385, 0.4358], ["O", "2i", 0.3123, 0.8838, 0.9578], ["O", "2i", 0.3323, 0.4504, 0.9294], ["O", "2i", 0.3462, 0.6011, 0.6109], ["O", "2i", 0.4529, 0.9652, 0.6881], ["O", "2i", 0.4958, 0.5634, 0.7987], ["O", "2i", 0.5006, 0.1772, 0.8332]], "relaxed_in": "r²SCAN+U+rVV10 (U = 2.5 eV on Fe)", "before_relaxation": {"source": "a measured one from the Crystallography Open Database", "space_group": "P-1", "cell": {"a": 6.341, "b": 6.463, "c": 15.309, "alpha": 85.73, "beta": 89.47, "gamma": 78.92}, "sites": [["Fe", "1a", 0, 0, 0], ["Fe", "2i", 0.4058, 0.3385, 0.3204], ["H", "2i", 0.014, 0.775, 0.147], ["H", "2i", 0.065, 0.343, 0.231], ["H", "2i", 0.092, 0.16, 0.277], ["H", "2i", 0.134, 0.276, 0.117], ["H", "2i", 0.175, 0.337, 0.018], ["H", "2i", 0.205, 0.83, 0.141], ["H", "2i", 0.211, 0.3, 0.477], ["H", "2i", 0.237, 0.54, 0.611], ["H", "2i", 0.291, 0.055, 0.431], ["H", "2i", 0.311, 0.989, 0.698], ["H", "2i", 0.315, 0.663, 0.56], ["H", "2i", 0.35, 0.767, 0.937], ["H", "2i", 0.358, 0.935, 0.905], ["H", "2i", 0.44, 0.04, 0.741], ["S", "2i", 0.0927, 0.7598, 0.3868], ["S", "2i", 0.3642, 0.4072, 0.8321], ["O", "2i", 0.0078, 0.0551, 0.6698], ["O", "2i", 0.0681, 0.3564, 0.5776], ["O", "2i", 0.0913, 0.8247, 0.1173], ["O", "2i", 0.1296, 0.2509, 0.0494], ["O", "2i", 0.1559, 0.2576, 0.2558], ["O", "2i", 0.1646, 0.417, 0.7805], ["O", "2i", 0.2169, 0.8251, 0.4566], ["O", "2i", 0.2442, 0.6214, 0.3303], ["O", "2i", 0.3043, 0.2179, 0.4356], ["O", "2i", 0.3109, 0.8879, 0.9508], ["O", "2i", 0.3238, 0.4604, 0.9218], ["O", "2i", 0.3343, 0.6219, 0.6118], ["O", "2i", 0.4432, 0.965, 0.6928], ["O", "2i", 0.484, 0.5691, 0.7918], ["O", "2i", 0.4938, 0.1932, 0.8301]]}}, "notes_on_the_results": {"notes": ["DFT reaches this structure both by itself and after a learned potential has taken the relaxation's first steps. No distortion of lower symmetry was looked for, except any that an order of spins or orbitals brings, so the crystal may be unstable against one.", "Another state ties with parallel spins, which are shown by convention.", "The lowest orders that were compared lie within 1 meV per magnetic atom of each other, so in this method the crystal would order only below about 10 K, if at all, unless other pairs of spins couple more strongly.", "Through its 6 O, Fe1 shares no corner. Through its 6 O, Fe2 shares corners with 2 S. Through its 4 O, each S shares a corner with 1 Fe.", "The strongest bonds, judged by their lengths, form separate FeH₈S₂O₁₂ and FeO₆H₁₂ groups, and the shortest contact between those is H–O at 1.61 Å. That joins two of one kind of part, and not parts of different kinds. Between atoms other than H it is O–O at 2.61 Å.", "The relaxed crystal is itself among the listed phases, one from the Materials Project, and the Materials Project or the COD lists a sample in its space group.", "The magnetic order is undecided, since the lowest states are too close to rank with confidence.", "Occupations of the d shells' natural orbitals, out of 1 for each spin, with U = 2.5 eV on Fe: Fe1, majority 1.00 × 3, 0.99 × 2 and minority 0.93, 0.10, 0.09, 0.03 × 2; Fe2, majority 1.00 × 3, 0.99 × 2 and minority 0.23, 0.21, 0.10, 0.09, 0.07.", "The electrons with a U may settle in several states, and this is the lowest that a search found in this cell.", "The band gap is direct, at the zone-boundary point k = (0, 0.5, 0). Both edges of the gap belong to the minority spin. Here k is in the reciprocal axes of the conventional cell."]}, "run_times": {"relaxation_and_ground_state": ["The learned potential PET-OMat, first guess at the structure, which DFT may not use (65 atoms): 35 s on 4 vCPUs (AMD EPYC).", "r²SCAN+U+rVV10 single point, 29 runs: from 11 s (65 atoms, 12 k-points, spin-polarised, light settings) to 2.0 min (130 atoms, 25 k-points, spin-polarised, light settings) on 16 vCPUs, summing to 23 min.", "r²SCAN+U+rVV10 search for the lowest filling of the orbitals, 3 runs (65 atoms, 9 k-points, spin-polarised, light settings): 68 s to 5.1 min each on 16 vCPUs (AMD EPYC), summing to 8.3 min.", "r²SCAN+U+rVV10 relaxation, 6 runs (spin-polarised): from 63 s (65 atoms, 18 k-points, 9 steps) to 7.0 min (65 atoms, 72 k-points, 13 steps) on 16 vCPUs (AMD EPYC), summing to 15 min.", "r²SCAN+U+rVV10 relaxation (65 atoms, 32 k-points, spin-polarised, 2 steps): 4.2 min on 16 vCPUs (AMD EPYC).", "r²SCAN+U+rVV10 single point (65 atoms, 32 k-points, spin-polarised, light settings): 2.8 min on 16 vCPUs (AMD EPYC).", "r²SCAN+U+rVV10 single point with band energies, 2 runs (65 atoms, 72 k-points, spin-polarised): 93 s (bands at 38 k-points) and 1.9 min (bands at 140 k-points) on 16 vCPUs (AMD EPYC).", "Together these used 15 vCPU-hours."]}}